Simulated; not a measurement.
{"material": "amorphous SiO₂/largely crystalline HfO₂ with an oxide layer of 75% Sm and 25% Al", "family": "dipole layers between amorphous silica and largely crystalline hafnia", "design": {"dopant": "Sm", "codopant": "Al", "share": 25}, "added_cations_1e14_per_cm2": {"Al": 1.81, "Sm": 5.44}, "method": "Learned potentials made this structure. NEP89 quenched the two films, and PET-MAD relaxed them, and then, with every mass set to 25 u, melted the middle of the stack at 5000 K, held it at 3200 K for 4.5 ps, cooled it to 1400 K in 9 ps and then to 100 K, and relaxed it. r²SCAN in our DFT code at 500 eV (PAW, Γ point, dipole correction) then relaxed it for up to 12 steps, towards 0.12 eV/Å. Atoms tagged 0 stayed where the potentials put them, and those tagged 2 moved as one body. The undoped stacks' and crystalline oxides' values were calculated beforehand in our DFT code, with the same PAW files. A threshold shift is the vacuum step of a blank, which is the same stack with a layer of HfO₂, less this stack's. The learned potential is poor for open 4f shells, so it melted Y in place of Sm, and only the DFT relaxation tells the two apart. There Sm is trivalent, with its 4f electrons held in the core, so their levels are left out of the gap.", "check_against_measurements": "This method missed its check: for six elements, differences between mean shifts were 0.32 V off, where 0.25 was allowed and predicting no change gives 0.44. That supports a large change's direction, and not its size. The other quantities are unchecked. Measured with Al alone, in other stacks: +40 mV for each 10¹⁴/cm² (Suarez-Segovia et al., IEEE Electron Device Letters), and +0.12 V for 0.56 nm of its oxide (Zheng et al., IEEE Transactions on Electron Devices, 2022). No measured shift was compared for Sm.", "limits": "There is no silicon channel, gate metal or fixed charge, and the layer was put at the interface by hand. The potentials have no explicit long-range electrostatics. PET-MAD's energies favour large dipoles more than r²SCAN's do, so it probably exaggerates differences between layers. The slab's free faces can set its gap. The melt's height is fixed by an assumed volume for each oxide, which the added thickness mostly repeats.", "note": "This is one small glass. Its step scatters from glass to glass by 0.6 to 1.2 V, depending on the layer, so only the mean of many is a prediction. A state's shares are as our DFT code divides it among the atoms, and another division would give other shares.", "caution": "Some of these results are doubtful; see the notes after them.", "zero_of_the_shifts": "The blank only adds HfO₂ to HfO₂, which should shift nothing, yet its vacuum step lies 0.26 ± 0.05 V from that of the stack with no layer, for an unknown cause. So the zero of these shifts is unsure by about that much, and those from the blank were mostly more negative than the measured ones.", "threshold_shift_of_all_cells_V": {"mean": -0.41, "standard_error": 0.08, "cells": 128, "mean_from_the_stack_with_no_layer": -0.145}, "r2SCAN": {"vacuum_step_hafnia_less_silica_eV": -1.263, "slab_gap_eV": 4.127, "highest_filled_state_shares": {"O": 0.95, "Si": 0.0, "Hf": 0.04, "Sm": 0.01, "Al": 0.0}, "lowest_empty_state_shares": {"O": 0.42, "Si": 0.0, "Hf": 0.57, "Sm": 0.02, "Al": 0.0}, "threshold_shift_V": -0.562, "largest_force_left_eV_per_angstrom": 0.105, "dopants": {"Al": {"effective_coordination_number": 3.97, "oxygen_bond_angstrom": 1.768, "share_of_its_oxygens_on_Si": 0.62, "share_of_its_oxygens_on_Hf": 0.38}, "Sm": {"effective_coordination_number": 5.67, "oxygen_bond_angstrom": 2.377, "share_of_its_oxygens_on_Si": 0.29, "share_of_its_oxygens_on_Hf": 0.75}}, "Si_O_Si_bridges": 43, "oxygens_on_one_Si": 10, "O_O_bonds": 0}, "structure_from_the_learned_potentials": {"cell_angstrom": [10.5, 10.5, 29.0], "elements": "O Si O O O O O O Si Si O O O Si O O O Si O O Si O O O Si Si O Si Si Si Si O O O O O O Si Si O Si O Si O O O O O Si Si O O O Si O O O Si O O Si O Si O O Si Si O O O O O Hf O O O Hf O O O O O O O O O Hf O Hf O O O O O O O Hf O O O O O Hf O Hf O O O Hf O Hf Hf Hf O O O Hf O Hf Hf O O O Hf Hf O Hf O Hf O O Hf O O O Hf O Hf Hf Hf O Hf O O O O O O O Sm O O Sm Al O O Sm Sm O Al O Sm O Sm", "tags": "11000011000111110101000110110001100010001001010111000100100101010110100021211122221122221212212211122111121222221212111121122122212211111212211111111111111111111111", "positions_angstrom": [[0.086, 1.205, 12.826], [0.901, 0.964, 9.261], [7.84, 9.416, 5.635], [8.157, 5.403, 7.425], [1.144, 0.239, 5.882], [3.814, 4.537, 5.623], [6.208, 9.084, 10.586], [6.68, 0.968, 9.696], [5.002, 1.686, 6.158], [2.759, 5.348, 6.585], [5.724, 2.92, 5.412], [5.05, 3.092, 9.973], [4.255, 10.482, 9.656], [3.145, 10.228, 10.83], [9.101, 6.877, 11.894], [6.503, 5.11, 14.018], [7.448, 3.324, 8.933], [9.592, 5.35, 11.461], [1.737, 1.59, 8.004], [1.05, 5.948, 19.491], [8.158, 5.497, 5.797], [0.932, 2.723, 5.684], [3.029, 6.828, 6.004], [9.214, 4.95, 9.911], [9.874, 8.349, 11.717], [9.995, 9.21, 8.688], [9.789, 8.651, 10.156], [1.359, 1.717, 12.011], [6.322, 9.556, 6.201], [4.019, 7.942, 6.62], [8.679, 4.283, 8.475], [8.842, 4.477, 12.723], [0.58, 5.16, 11.973], [1.177, 5.092, 6.484], [6.14, 9.698, 7.819], [0.122, 8.522, 5.639], [1.899, 3.01, 12.886], [4.744, 5.787, 8.482], [5.435, 4.437, 5.866], [9.903, 0.354, 8.737], [7.237, 4.137, 12.971], [5.652, 0.36, 5.541], [0.051, 3.935, 6.262], [6.625, 4.466, 11.524], [9.838, 3.474, 7.657], [5.163, 5.753, 9.994], [8.956, 8.503, 7.675], [1.735, 10.22, 9.998], [3.316, 3.823, 13.254], [6.172, 2.356, 9.051], [4.578, 7.365, 8.056], [5.369, 8.294, 5.788], [9.338, 4.465, 5.308], [5.517, 9.146, 12.095], [8.583, 6.984, 5.397], [2.973, 9.179, 6.529], [0.84, 2.056, 10.473], [1.333, 9.26, 6.486], [5.412, 1.902, 7.703], [3.487, 4.593, 18.164], [9.041, 8.372, 6.053], [2.616, 5.036, 14.105], [1.845, 1.586, 6.384], [8.909, 9.215, 12.737], [5.596, 4.886, 7.428], [5.164, 4.413, 10.898], [5.834, 10.112, 9.381], [3.397, 1.702, 5.975], [0.82, 8.272, 12.398], [3.217, 5.222, 8.168], [0.969, 8.95, 8.043], [6.674, 5.241, 5.168], [6.496, 7.725, 23.406], [0.137, 6.631, 14.655], [10.452, 5.986, 23.779], [6.539, 1.304, 15.247], [2.859, 6.355, 18.684], [1.041, 2.701, 19.41], [2.394, 9.482, 23.827], [5.199, 9.474, 23.776], [2.713, 4.227, 22.003], [10.493, 4.238, 21.816], [4.5, 2.117, 17.491], [7.545, 7.126, 15.364], [2.395, 5.977, 23.82], [7.969, 0.728, 22.015], [6.495, 0.725, 23.403], [7.641, 9.479, 23.832], [10.183, 7.68, 19.678], [10.5, 0.729, 21.819], [9.592, 2.603, 15.169], [10.445, 2.49, 23.77], [2.718, 0.727, 22.011], [6.58, 9.705, 19.512], [5.25, 7.719, 21.818], [7.971, 7.732, 22.022], [3.863, 8.556, 16.495], [6.697, 6.325, 19.176], [1.179, 8.962, 19.281], [5.242, 4.224, 21.81], [2.389, 2.481, 23.821], [9.555, 7.601, 17.81], [0.891, 0.414, 19.724], [4.058, 9.344, 20.225], [4.676, 0.519, 19.25], [0.001, 7.743, 21.827], [1.452, 2.881, 16.66], [7.965, 4.233, 22.01], [3.833, 5.976, 22.293], [7.636, 2.479, 23.821], [9.083, 5.982, 22.306], [1.245, 4.231, 23.399], [2.732, 2.711, 18.176], [5.248, 0.721, 21.815], [2.269, 9.062, 15.277], [5.198, 5.97, 23.771], [5.584, 7.905, 19.748], [2.191, 7.515, 17.207], [7.989, 0.73, 19.492], [6.414, 2.186, 17.014], [5.194, 2.477, 23.768], [4.545, 7.454, 18.085], [4.736, 10.059, 17.442], [1.251, 7.732, 23.409], [1.246, 0.731, 23.404], [4.146, 6.133, 20.236], [3.834, 9.478, 22.298], [7.641, 5.975, 23.83], [9.078, 2.482, 22.296], [0.085, 0.549, 17.919], [10.451, 9.49, 23.79], [3.829, 2.478, 22.292], [2.631, 0.71, 18.844], [9.53, 9.504, 15.303], [9.3, 9.638, 20.155], [10.069, 2.413, 17.055], [9.064, 2.403, 20.175], [6.491, 4.226, 23.398], [9.1, 7.867, 14.34], [9.087, 9.482, 22.31], [2.719, 7.73, 22.014], [10.297, 4.266, 19.737], [9.526, 4.22, 17.854], [9.139, 5.935, 20.201], [8.222, 1.358, 17.586], [4.388, 2.758, 13.807], [3.941, 4.52, 11.921], [3.835, 9.028, 11.77], [5.736, 0.09, 12.82], [0.588, 9.05, 16.857], [4.541, 7.341, 15.065], [6.654, 4.1, 17.42], [0.411, 4.366, 14.016], [5.717, 1.61, 13.721], [6.342, 1.858, 19.239], [7.186, 2.521, 13.153], [8.833, 0.848, 13.956], [5.402, 4.236, 19.48], [6.06, 7.9, 12.948], [6.063, 6.812, 14.335], [2.77, 0.885, 11.917], [7.953, 5.922, 17.496], [3.952, 2.53, 20.102], [2.213, 7.41, 13.812]]}, "structure_after_r2SCAN": {"cell_angstrom": [10.5, 10.5, 29.0], "elements": "O Si O O O O O O Si Si O O O Si O O O Si O O Si O O O Si Si O Si Si Si Si O O O O O O Si Si O Si O Si O O O O O Si Si O O O Si O O O Si O O Si O Si O O Si Si O O O O O Hf O O O Hf O O O O O O O O O Hf O Hf O O O O O O O Hf O O O O O Hf O Hf O O O Hf O Hf Hf Hf O O O Hf O Hf Hf O O O Hf Hf O Hf O Hf O O Hf O O O Hf O Hf Hf Hf O Hf O O O O O O O Sm O O Sm Al O O Sm Sm O Al O Sm O Sm", "tags": "11000011000111110101000110110001100010001001010111000100100101010110100021211122221122221212212211122111121222221212111121122122212211111212211111111111111111111111", "positions_angstrom": [[0.141, 1.097, 12.809], [0.915, 0.935, 9.247], [7.84, 9.416, 5.635], [8.157, 5.403, 7.425], [1.144, 0.239, 5.882], [3.814, 4.537, 5.623], [6.204, 8.946, 10.451], [6.667, 0.943, 9.709], [5.002, 1.686, 6.158], [2.759, 5.348, 6.585], [5.724, 2.92, 5.412], [5.04, 3.064, 9.973], [4.253, 10.441, 9.628], [3.14, 10.097, 10.767], [9.074, 6.703, 11.88], [6.544, 4.83, 13.947], [7.448, 3.324, 8.933], [9.652, 5.194, 11.47], [1.737, 1.59, 8.004], [1.083, 5.559, 19.252], [8.158, 5.497, 5.797], [0.932, 2.723, 5.684], [3.029, 6.828, 6.004], [9.285, 4.878, 9.9], [9.794, 8.203, 11.639], [9.995, 9.21, 8.688], [9.77, 8.538, 10.098], [1.407, 1.575, 11.982], [6.322, 9.556, 6.201], [4.019, 7.942, 6.62], [8.679, 4.283, 8.475], [8.877, 4.231, 12.634], [0.629, 5.088, 12.038], [1.177, 5.092, 6.484], [6.14, 9.698, 7.819], [0.122, 8.522, 5.639], [1.976, 2.885, 12.782], [4.744, 5.787, 8.482], [5.435, 4.437, 5.866], [9.903, 0.354, 8.737], [7.259, 3.917, 12.835], [5.652, 0.36, 5.541], [0.051, 3.935, 6.262], [6.675, 4.437, 11.432], [9.838, 3.474, 7.657], [5.11, 5.734, 10.007], [8.956, 8.503, 7.675], [1.723, 10.162, 9.957], [3.372, 3.645, 13.259], [6.177, 2.339, 9.054], [4.578, 7.365, 8.056], [5.369, 8.294, 5.788], [9.338, 4.465, 5.308], [5.465, 8.891, 11.926], [8.583, 6.984, 5.397], [2.973, 9.179, 6.529], [0.89, 1.998, 10.47], [1.333, 9.26, 6.486], [5.412, 1.902, 7.703], [3.393, 4.173, 17.904], [9.041, 8.372, 6.053], [2.667, 4.758, 14.208], [1.845, 1.586, 6.384], [8.764, 9.035, 12.595], [5.596, 4.886, 7.428], [5.178, 4.386, 10.891], [5.832, 10.084, 9.364], [3.397, 1.702, 5.975], [0.693, 8.152, 12.398], [3.217, 5.222, 8.168], [0.969, 8.95, 8.043], [6.674, 5.241, 5.168], [6.498, 7.277, 23.168], [0.112, 6.42, 14.66], [10.455, 5.538, 23.541], [6.55, 0.951, 14.977], [2.879, 5.968, 18.411], [1.067, 2.3, 19.146], [2.397, 9.034, 23.588], [5.202, 9.026, 23.538], [2.715, 3.779, 21.764], [10.496, 3.79, 21.578], [4.508, 1.775, 17.289], [7.534, 6.916, 15.134], [2.397, 5.528, 23.582], [7.971, 0.28, 21.777], [6.497, 0.277, 23.164], [7.643, 9.031, 23.594], [10.204, 7.26, 19.456], [10.502, 0.281, 21.581], [9.423, 2.384, 15.11], [10.447, 2.042, 23.532], [2.721, 0.279, 21.773], [6.614, 9.257, 19.332], [5.252, 7.271, 21.579], [7.974, 7.284, 21.783], [3.944, 8.243, 16.294], [6.705, 5.914, 18.938], [1.224, 8.534, 19.079], [5.244, 3.776, 21.572], [2.391, 2.033, 23.583], [9.58, 7.207, 17.601], [0.944, -0.01, 19.538], [4.053, 8.913, 19.983], [4.683, 0.113, 19.059], [0.004, 7.295, 21.588], [1.38, 2.4, 16.351], [7.968, 3.785, 21.771], [3.835, 5.528, 22.055], [7.638, 2.03, 23.583], [9.086, 5.534, 22.067], [1.247, 3.783, 23.161], [2.69, 2.269, 17.856], [5.25, 0.273, 21.576], [2.392, 8.828, 15.097], [5.2, 5.522, 23.533], [5.604, 7.486, 19.533], [2.269, 7.093, 16.887], [8.043, 0.262, 19.232], [6.406, 1.714, 16.79], [5.196, 2.029, 23.53], [4.572, 7.087, 17.857], [4.896, 9.732, 17.215], [1.253, 7.284, 23.171], [1.248, 0.283, 23.166], [4.134, 5.714, 19.982], [3.837, 9.03, 22.06], [7.643, 5.527, 23.592], [9.081, 2.034, 22.058], [0.006, 0.158, 17.834], [10.453, 9.042, 23.552], [3.832, 2.03, 22.053], [2.629, 0.259, 18.506], [9.508, 9.252, 15.137], [9.32, 9.172, 19.94], [9.999, 2.019, 16.931], [9.091, 1.947, 19.922], [6.493, 3.778, 23.16], [9.11, 7.624, 14.171], [9.09, 9.034, 22.072], [2.722, 7.282, 21.776], [10.373, 3.895, 19.516], [9.579, 3.852, 17.658], [9.165, 5.51, 19.973], [8.209, 0.882, 17.311], [4.402, 2.519, 13.74], [4.025, 4.472, 12.003], [3.785, 8.799, 11.588], [5.663, -0.177, 12.664], [0.641, 8.698, 16.637], [4.583, 7.04, 14.866], [6.698, 3.61, 17.165], [0.416, 4.03, 14.112], [5.68, 1.358, 13.514], [6.375, 1.389, 19.007], [7.104, 2.309, 12.905], [8.73, 0.582, 13.808], [5.396, 3.768, 19.201], [5.986, 7.594, 12.706], [6.086, 6.548, 14.12], [2.795, 0.703, 11.908], [7.954, 5.54, 17.195], [3.92, 2.036, 19.877], [2.235, 7.095, 13.647]]}, "notes_on_the_results": {"known_limit": "Where our DFT code holds a lanthanide's 4f shell in the core, it uses pslibrary's PAW files with an added f projector. That projector was set by agreement with VASP, so a repeat in VASP isn't wholly independent. "}, "run_times": ["melt and quench of 2 cells with the learned potential PET-MAD, 64 runs (164 atoms): 2,030 to 4,439 s each on 4 vCPUs (AMD EPYC, Intel Xeon).", "r²SCAN relaxation in our DFT code, 128 runs (164 atoms): 111 to 1,265 s each on 16 vCPUs (AMD EPYC, Intel Xeon).", "HSE06 single point in our DFT code, 4 runs (164 atoms): 467 to 897 s each on 16 vCPUs (AMD EPYC, Intel Xeon)."]}